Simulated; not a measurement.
{"material": "amorphous SiO₂/largely crystalline HfO₂ with an oxide layer of Cs, at 3.6×10¹⁴ cations/cm²", "family": "thinner and thicker dipole layers between amorphous silica and largely crystalline hafnia", "design": {"dopant": "Cs", "codopant": null, "share": 50, "cations": 4}, "added_cations_1e14_per_cm2": {"Cs": 3.63}, "method": "Learned potentials made this structure. NEP89 quenched the two films, and PET-MAD relaxed them, and then, with every mass set to 25 u, melted the middle of the stack at 5000 K, held it at 3200 K for 4.5 ps, cooled it to 1400 K in 9 ps and then to 100 K, and relaxed it. r²SCAN at 500 eV (PAW, Γ point, dipole correction) then relaxed it for up to 12 steps, towards 0.12 eV/Å. Atoms tagged 0 stayed where the potentials put them, and those tagged 2 moved as one body. The undoped stacks' and crystalline oxides' values were calculated beforehand in the DFT code, with the same PAW files. A threshold shift is the vacuum step of a blank, which is the same stack with a layer of HfO₂, less this stack's. The blank's layer has as many cations as this one. What HSE06 adds to the blank is taken from a blank with eight. No cell was tested for whether bonds still join the silica to the hafnia.", "check_against_measurements": "At this dose the method failed its check. With La, Al and Y, mean shifts from the blank were 0.165 V off, where predicting no shift gives 0.166, though the three came out in the measured order. From the stack with no layer, which wasn't the check's zero, they were 0.05 V off. The measured values were interpolated or scaled from other doses, and the other elements and quantities are unchecked at this one. No measured shift was compared for Cs.", "limits": "There is no silicon channel, gate metal or fixed charge, and the layer was put at the interface by hand. The potentials have no explicit long-range electrostatics. PET-MAD's energies favour large dipoles more than r²SCAN's do, so it probably exaggerates differences between layers. The slab's free faces can set its gap. The melt's height is fixed by an assumed volume for each oxide, which the added thickness mostly repeats.", "note": "This is one small glass. Its step scatters from glass to glass by 0.6 to 1.2 V, depending on the layer, so only the mean of many is a prediction. A state's shares are as the DFT code divides it among the atoms, and another division would give other shares.", "zero_of_the_shifts": "The blank only adds HfO₂ to HfO₂, which should shift nothing, yet its vacuum step lies 0.21 ± 0.05 V from that of the stack with no layer, for an unknown cause. So the zero of these shifts is unsure by about that much, and those from the blank were mostly more negative than the measured ones.", "threshold_shift_of_all_cells_V": {"mean": -1.535, "standard_error": 0.116, "cells": 126, "mean_from_the_stack_with_no_layer": -1.317}, "r2SCAN": {"vacuum_step_hafnia_less_silica_eV": 0.725, "slab_gap_eV": 3.334, "highest_filled_state_shares": {"Si": 0.0, "O": 0.95, "Hf": 0.05, "Cs": 0.0}, "lowest_empty_state_shares": {"Si": 0.28, "O": 0.67, "Hf": 0.0, "Cs": 0.05}, "threshold_shift_V": -1.792, "largest_force_left_eV_per_angstrom": 0.116, "dopants": {"Cs": {"effective_coordination_number": 5.88, "oxygen_bond_angstrom": 3.116, "share_of_its_oxygens_on_Si": 0.43, "share_of_its_oxygens_on_Hf": 0.7}}, "Si_O_Si_bridges": 46, "oxygens_on_one_Si": 4, "O_O_bonds": 0}, "structure_from_the_learned_potentials": {"cell_angstrom": [10.5, 10.5, 29.0], "elements": "Si Si Si O O Si O Si O O O O O Si O Si O Si O O O Si O O Si O O O O O Si Si Si O Si Si O Si O O O O Si O Si O O O O O Si Si O O O Si Si O O O Si O O Si O O O O O O O O Hf O O O Hf O O O O O O O O O O O Hf Hf O O O O Hf O Hf Hf Hf Hf Hf O O O O Hf O Hf O Hf Hf O O O O Hf O O Hf O Hf Hf Hf O O Hf Hf O Hf Hf O O O O Hf O O O O O O O O O Cs O O Cs Cs Cs", "tags": "100000100111101010100010000011111100110000011010001111111110111101101000122212212212222111111221112121211212122211211122211221112212212111221221111111", "positions_angstrom": [[4.574, 6.511, 12.043], [4.351, 6.326, 9.072], [2.448, 8.462, 8.223], [2.838, 4.144, 6.383], [7.627, 9.33, 5.525], [5.653, 1.527, 7.972], [5.055, 0.918, 9.336], [7.677, 0.293, 6.22], [6.146, 0.677, 6.653], [0.046, 4.22, 12.994], [8.051, 7.977, 12.759], [3.862, 6.258, 10.606], [3.872, 7.792, 12.797], [7.079, 5.138, 6.325], [8.054, 10.172, 11.429], [1.261, 4.443, 6.633], [1.719, 4.017, 10.96], [0.442, 7.311, 6.574], [4.451, 9.456, 10.872], [1.574, 8.473, 6.84], [0.241, 3.421, 5.832], [9.214, 2.897, 6.148], [8.176, 5.23, 12.347], [8.537, 1.519, 5.489], [8.112, 7.9, 6.155], [5.745, 7.101, 8.914], [7.882, 7.853, 7.776], [10.353, 6.924, 8.024], [9.665, 3.839, 10.572], [8.899, 1.716, 15.696], [0.125, 7.526, 9.518], [9.534, 10.213, 10.724], [7.666, 6.672, 11.775], [0.331, 6.141, 10.337], [7.291, 6.694, 8.765], [4.309, 4.074, 7.062], [5.798, 9.629, 13.009], [7.437, 9.544, 12.779], [3.362, 9.729, 8.571], [4.557, 2.524, 7.374], [8.149, 4.062, 5.764], [8.451, 0.153, 7.637], [8.473, 1.536, 8.506], [9.663, 8.725, 10.072], [3.839, 0.016, 9.842], [7.405, 5.312, 7.917], [1.519, 8.352, 9.531], [3.285, 7.091, 8.137], [7.002, 2.208, 8.576], [9.685, 7.836, 5.721], [4.27, 9.311, 12.463], [9.196, 3.923, 12.182], [8.078, 6.662, 10.184], [4.633, 5.32, 13.036], [1.655, 2.046, 12.694], [8.107, 1.656, 14.293], [1.857, 0.641, 11.952], [9.324, 1.032, 9.805], [0.391, 10.45, 11.661], [4.376, 4.826, 8.496], [1.544, 3.703, 12.606], [6.095, 6.904, 11.683], [2.474, 4.315, 13.716], [0.558, 4.56, 9.914], [0.984, 4.418, 8.252], [2.666, 0.878, 10.55], [2.97, 10.263, 12.866], [9.368, 2.627, 7.746], [8.037, 0.023, 13.929], [7.318, 6.586, 5.591], [1.026, 5.926, 5.995], [5.529, 4.662, 6.136], [0.998, 9.949, 19.168], [3.799, 6.377, 21.689], [6.286, 1.131, 23.448], [3.799, 9.876, 21.69], [6.374, 2.674, 19.331], [6.328, 6.377, 21.491], [1.081, 6.373, 21.512], [0.054, 2.902, 17.756], [6.285, 4.628, 23.445], [3.487, 1.123, 23.508], [5.186, 1.153, 19.848], [8.726, 8.125, 23.511], [1.041, 4.624, 23.468], [6.286, 8.133, 23.441], [9.056, 2.87, 21.696], [7.907, 3.093, 17.974], [3.949, 8.017, 17.655], [3.778, 5.4, 14.967], [0.28, 8.091, 19.851], [10.191, 1.178, 19.809], [5.64, 4.974, 15.439], [6.328, 9.884, 21.487], [2.338, 6.374, 23.091], [7.497, 8.328, 19.051], [1.122, 6.3, 19.369], [9.214, 1.333, 17.78], [10.173, 1.122, 21.991], [6.196, 9.824, 19.246], [7.579, 9.875, 23.076], [4.976, 8.179, 19.846], [1.083, 9.875, 21.51], [5.275, 9.524, 17.502], [8.029, 5.509, 18.94], [2.338, 2.872, 23.091], [2.511, 4.205, 19.36], [10.17, 4.622, 21.994], [8.412, 4.83, 16.067], [7.579, 6.375, 23.078], [2.338, 9.874, 23.092], [9.055, 9.873, 21.694], [0.212, 6.151, 17.621], [2.305, 9.072, 17.939], [6.33, 2.873, 21.488], [1.203, 2.731, 19.442], [3.159, 4.359, 16.498], [2.207, 1.105, 19.086], [7.578, 2.871, 23.077], [3.486, 8.124, 23.508], [4.917, 4.626, 21.972], [6.838, 3.645, 16.162], [6.567, 6.638, 19.44], [1.083, 2.868, 21.509], [3.801, 2.875, 21.692], [9.393, 4.684, 17.821], [4.021, 4.794, 18.229], [10.437, 4.617, 19.854], [4.916, 8.128, 21.97], [4.918, 1.126, 21.971], [5.37, 3.176, 17.638], [1.042, 8.126, 23.468], [8.725, 4.621, 23.509], [8.57, 2.556, 12.899], [10.172, 8.124, 21.993], [5.37, 4.542, 19.858], [7.52, 0.836, 18.79], [2.968, 6.553, 18.7], [1.042, 1.126, 23.468], [8.728, 1.121, 23.51], [10.275, 10.194, 17.592], [9.056, 6.374, 21.699], [3.485, 4.626, 23.506], [3.589, 7.221, 15.802], [5.378, 2.841, 11.871], [6.653, 2.301, 14.63], [5.374, 6.383, 17.844], [0.68, 8.17, 15.554], [3.32, 1.254, 16.348], [7.328, 7.617, 15.942]]}, "structure_after_r2SCAN": {"cell_angstrom": [10.5, 10.5, 29.0], "elements": "Si Si Si O O Si O Si O O O O O Si O Si O Si O O O Si O O Si O O O O O Si Si Si O Si Si O Si O O O O Si O Si O O O O O Si Si O O O Si Si O O O Si O O Si O O O O O O O O Hf O O O Hf O O O O O O O O O O O Hf Hf O O O O Hf O Hf Hf Hf Hf Hf O O O O Hf O Hf O Hf Hf O O O O Hf O O Hf O Hf Hf Hf O O Hf Hf O Hf Hf O O O O Hf O O O O O O O O O Cs O O Cs Cs Cs", "tags": "100000100111101010100010000011111100110000011010001111111110111101101000122212212212222111111221112121211212122211211122211221112212212111221221111111", "positions_angstrom": [[4.538, 6.445, 12.006], [4.351, 6.326, 9.072], [2.448, 8.462, 8.223], [2.838, 4.144, 6.383], [7.627, 9.33, 5.525], [5.653, 1.527, 7.972], [5.041, 0.923, 9.327], [7.677, 0.293, 6.22], [6.146, 0.677, 6.653], [-0.018, 4.145, 12.92], [8.031, 7.864, 12.697], [3.8, 6.266, 10.573], [3.845, 7.734, 12.749], [7.079, 5.138, 6.325], [7.986, 10.065, 11.338], [1.261, 4.443, 6.633], [1.67, 3.945, 10.91], [0.442, 7.311, 6.574], [4.456, 9.448, 10.859], [1.574, 8.473, 6.84], [0.241, 3.421, 5.832], [9.214, 2.897, 6.148], [8.092, 5.098, 12.275], [8.537, 1.519, 5.489], [8.112, 7.9, 6.155], [5.745, 7.101, 8.914], [7.882, 7.853, 7.776], [10.353, 6.924, 8.024], [9.617, 3.806, 10.491], [9.044, 1.513, 15.529], [0.131, 7.502, 9.526], [9.498, 10.176, 10.711], [7.619, 6.566, 11.745], [0.32, 6.112, 10.33], [7.291, 6.694, 8.765], [4.309, 4.074, 7.062], [5.79, 9.535, 12.985], [7.421, 9.422, 12.712], [3.362, 9.729, 8.571], [4.557, 2.524, 7.374], [8.149, 4.062, 5.764], [8.451, 0.153, 7.637], [8.473, 1.536, 8.506], [9.66, 8.702, 10.036], [3.834, 0.012, 9.847], [7.405, 5.312, 7.917], [1.525, 8.329, 9.531], [3.285, 7.091, 8.137], [7.002, 2.208, 8.576], [9.685, 7.836, 5.721], [4.255, 9.251, 12.446], [9.144, 3.818, 12.11], [8.08, 6.617, 10.166], [4.619, 5.204, 12.924], [1.617, 1.997, 12.671], [8.185, 1.483, 14.19], [1.825, 0.592, 11.94], [9.305, 1.016, 9.805], [0.354, 10.407, 11.65], [4.376, 4.826, 8.496], [1.486, 3.646, 12.554], [6.056, 6.835, 11.618], [2.413, 4.323, 13.608], [0.522, 4.53, 9.896], [0.984, 4.418, 8.252], [2.634, 0.841, 10.536], [2.95, 10.21, 12.835], [9.368, 2.627, 7.746], [8.109, -0.14, 13.821], [7.318, 6.586, 5.591], [1.026, 5.926, 5.995], [5.529, 4.662, 6.136], [0.984, 9.641, 18.998], [3.796, 6.061, 21.504], [6.283, 0.814, 23.263], [3.796, 9.56, 21.505], [6.386, 2.356, 19.158], [6.325, 6.061, 21.306], [1.078, 6.057, 21.327], [0.102, 2.608, 17.575], [6.282, 4.312, 23.26], [3.483, 0.807, 23.324], [5.198, 0.845, 19.655], [8.723, 7.808, 23.326], [1.037, 4.307, 23.283], [6.283, 7.817, 23.256], [9.052, 2.554, 21.511], [7.939, 2.798, 17.817], [3.979, 7.753, 17.565], [3.793, 5.218, 14.887], [0.281, 7.782, 19.657], [10.179, 0.881, 19.608], [5.661, 4.718, 15.247], [6.325, 9.568, 21.302], [2.334, 6.058, 22.906], [7.512, 8.019, 18.903], [1.125, 5.994, 19.198], [9.25, 1.047, 17.634], [10.17, 0.806, 21.806], [6.229, 9.527, 19.085], [7.576, 9.559, 22.891], [4.972, 7.88, 19.643], [1.079, 9.559, 21.325], [5.312, 9.24, 17.333], [8.037, 5.231, 18.695], [2.334, 2.556, 22.906], [2.515, 3.907, 19.2], [10.167, 4.305, 21.809], [8.441, 4.554, 15.889], [7.575, 6.058, 22.893], [2.334, 9.558, 22.907], [9.052, 9.556, 21.509], [0.256, 5.845, 17.428], [2.325, 8.8, 17.789], [6.327, 2.557, 21.303], [1.216, 2.433, 19.276], [3.185, 4.098, 16.344], [2.201, 0.796, 18.946], [7.575, 2.555, 22.892], [3.483, 7.808, 23.322], [4.914, 4.31, 21.787], [6.841, 3.424, 16.046], [6.583, 6.322, 19.267], [1.08, 2.552, 21.324], [3.798, 2.559, 21.507], [9.44, 4.382, 17.631], [4.031, 4.509, 18.098], [10.427, 4.308, 19.657], [4.913, 7.812, 21.785], [4.915, 0.81, 21.786], [5.382, 2.89, 17.477], [1.038, 7.809, 23.283], [8.721, 4.305, 23.324], [8.57, 2.413, 12.773], [10.168, 7.808, 21.808], [5.39, 4.241, 19.678], [7.526, 0.528, 18.589], [2.971, 6.258, 18.545], [1.039, 0.81, 23.283], [8.725, 0.804, 23.325], [10.28, 9.891, 17.4], [9.053, 6.058, 21.514], [3.482, 4.31, 23.321], [3.607, 7.022, 15.681], [5.348, 2.69, 12.032], [6.709, 2.052, 14.543], [5.383, 6.083, 17.664], [0.733, 7.907, 15.402], [3.368, 0.945, 16.282], [7.416, 7.388, 15.871]]}, "run_times": ["melt and quench of 2 cells with the learned potential PET-MAD, 64 runs (150 atoms): 2,106 to 4,467 s each on 4 vCPUs (AMD EPYC, Intel Xeon).", "r²SCAN relaxation, 127 runs (150 atoms): 109 to 1,030 s each on 16 vCPUs (AMD EPYC, Intel Xeon).", "HSE06 single point, 4 runs (150 atoms): 405 to 669 s each on 16 vCPUs (AMD EPYC, Intel Xeon)."]}